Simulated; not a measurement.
{"formula": "Si7C", "space_group": "P-43m", "property": "core-level shift in X-ray photoemission", "of": {"line": "Si 2p", "reference": "silicon, in space group 227"}, "method": {"name": "r²SCAN without spin–orbit coupling, with a core electron taken out of one atom in a supercell of 32 atoms, and the valence electrons relaxed (ΔSCF). Our own script subtracts the reference crystal's result", "program": "VASP 6.6.1, with our DFT code and pydefect 0.10.1 for a charged supercell's images", "known_error": "In our tests on 43 lines of metals it missed the measured shifts by 0.3 eV on average, and Pd's and Pt's in intermetallics were about 0.6 too high."}, "notes": ["The reference is counted from its valence band's top, so the shift is higher than it would be from its Fermi level, by up to its gap. The reference's hole is corrected for its periodic images, and that is subtracted with it.", "The sites of Si are numbered as the structure lists them, and a value without a site is the mean over its atoms.", "A positive shift is a higher binding energy than the reference's. The initial-state part is from the level's depth in the ground state, and the screening part is positive where the hole is screened less well than in the reference. Satellites, vibrations and surfaces are left out.", "The level's depth is from the crystal's own cell, and the screening part from two runs of the supercell with the same settings, with the hole and without. There the hole's atom is a species of its own, and the others may have softer PAW files.", "The reference was calculated at its measured structure."], "caution": "Some of these results are doubtful; see the notes after them.", "structure": {"cell": {"a": 5.172}, "sites": [["Si", "3c", 0, 0.5, 0.5], ["Si", "4e", 0.2249, 0.2249, 0.2249], ["C", "1a", 0, 0, 0]], "relaxed_in": "r²SCAN", "starting_structure": "an ordered model of a disordered alloy, made by putting other elements into a structure from the Materials Project or the Crystallography Open Database and relaxing it with the learned potential PET-OMat"}, "values": {"binding_energy_from_the_fermi_level_eV": 98.86, "binding_energy_shift_eV": 0.07, "initial_state_part_eV": 0.26, "screening_part_eV": -0.18, "binding_energy_from_the_fermi_level_by_site_eV": {"Si1": 98.47, "Si2": 99.16}, "binding_energy_shift_by_site_eV": {"Si1": -0.32, "Si2": 0.37}, "initial_state_part_by_site_eV": {"Si1": -0.12, "Si2": 0.54}, "screening_part_by_site_eV": {"Si1": -0.19, "Si2": -0.18}, "counted_from": "the Fermi level", "reference_counted_from": "the valence band's top"}, "ground_state": {"method": "r²SCAN", "program": "our DFT code", "energy_above_hull_meV_per_atom": 261, "magnetic_order": "none"}, "notes_on_the_results": {"notes": ["The crystal has too few states at the Fermi level to take the hole's electron, so the supercell is left charged, with no correction for that. The energies may be too low by 0.1 to 0.3 eV."]}, "run_times": {"this_property": ["Our DFT code, r²SCAN DFPT permittivity and Born charges with their ground state (2 atoms, 9×9×9 k-mesh, further k-points of its own for the field's response): 3 s on 4 vCPUs (AMD EPYC).", "pydefect, image-charge correction: 2 s on 4 vCPUs (AMD EPYC).", "Its runs, timed or not, include those on its reference."]}}